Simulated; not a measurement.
{"formula": "FeGeF6", "space_group": "P-1", "property": "band gap", "method": {"name": "HSE06, without phonons or spin–orbit coupling", "program": "dft", "known_error": "In our tests on 44 magnetic insulators of 3d metals, HSE06 missed the measured gap, mostly an edge of absorption, by 0.7 eV on average, and was usually too wide."}, "notes": ["Whether the gap is direct is judged in the zone of the magnetic cell, which is twice as large as the crystal's primitive cell and folds its bands.", "Excitations within a partly filled d shell can absorb light far below this gap.", "The remaining notes are on the crystal's structure and ground state.", "r²SCAN+U can choose the wrong magnetic order, or give one to a crystal that really has none."], "structure": {"cell": {"a": 4.952, "b": 4.975, "c": 5.347, "alpha": 62.94, "beta": 62.58, "gamma": 61.02}, "sites": [["Fe", "1a", 0, 0, 0], ["Ge", "1h", 0.5, 0.5, 0.5], ["F", "2i", 0.1418, 0.391, 0.7349], ["F", "2i", 0.267, 0.852, 0.276], ["F", "2i", 0.4024, 0.7268, 0.731]], "relaxed_in": "r²SCAN+U (U = 2.5 eV on Fe)", "starting_structure": "a calculated one from the Alexandria database"}, "values": {"band_gap_eV": 3.57, "gap_type": "direct", "least_direct_gap_eV": 3.57, "sizes_of_the_largest_moments_within_atomic_spheres_μB": {"Fe": 3.5}}, "ground_state": {"method": "r²SCAN+U", "program": "dft", "energy_above_hull_meV_per_atom": 0, "band_gap_eV": 2.89, "magnetic_order": "antiferromagnetic"}, "run_times": {"this_property": ["HSE06 single point with band energies (16 atoms, 40 k-points, bands at 4 k-points, spin-polarised): 40 s on 16 vCPUs (AMD EPYC)."]}}